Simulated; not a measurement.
{"formula": "Cs3Ca2PuO6", "space_group": "C2/m", "property": "altermagnetism and spin splitting", "method": {"name": "r²SCAN+U (U = 1 eV on Pu)", "program": "dft", "known_error": "Its classing of a given order agreed with a second analysis for all 137 antiferromagnets in our tests, so it is as sure as the calculated order and structure."}, "notes": ["These values belong to the calculated collinear order, which may well not be the real one, and another order would have others.", "The values leave out spin–orbit coupling.", "The remaining notes are on the crystal's structure and ground state.", "The moments on plutonium are the spins alone, without the orbital moment, which opposes the spin and is usually as large or larger. The real moments on plutonium, and their order, may be quite different, or they may vanish.", "r²SCAN+U can choose the wrong magnetic order, or give one to a crystal that really has none."], "caution": "The crystal's structure or ground state is in some doubt; see the notes after the results.", "values": {"is_altermagnet": false, "largest_spin_moment_within_a_sphere_μB": 2.84}, "structure": {"cell": {"a": 6.159, "b": 10.666, "c": 7.107, "beta": 106.67}, "sites": [["Cs", "2a", 0, 0, 0], ["Cs", "4g", 0, 0.3302, 0], ["Ca", "4h", 0, 0.1665, 0.5], ["Pu", "2d", 0, 0.5, 0.5], ["O", "4i", 0.2546, 0, 0.6698], ["O", "8j", 0.2066, 0.3493, 0.6662]], "relaxed_in": "r²SCAN+U (U = 1 eV on Pu)", "starting_structure": "a calculated one from the Alexandria database"}, "ground_state": {"method": "r²SCAN+U", "program": "dft", "energy_above_hull_meV_per_atom": 22, "magnetic_order": "antiferromagnetic", "kind_of_order_is_decided_in_this_method": false}, "notes_on_the_results": {"notes": ["In the calculated order, spins are opposed in 2/3 of the Pu–Pu pairs at 6.16 Å and in all at 7.11 Å. The real crystal's pattern can be another.", "It isn't an altermagnet, since a translation takes one spin's atoms to the other's, which makes the two spins' bands the same at every k-point. None of the orders that were searched is one.", "The remaining notes are on the crystal's structure and ground state.", "The magnetic order is undecided, since the lowest states are too close to rank with confidence.", "The gap depends on the order: in r²SCAN+U and on the same k-points, another state, with a net moment of 3.0 μB per formula unit, has a gap that is 0.09 eV narrower."]}}